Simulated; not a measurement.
{"subject": "A step of wet etching: the Ge–O bond of Ge(OH)₃–OGe(OH)₃, attacked in water by acetic acid, with 3 further water molecules", "context": "The cluster is a free molecule that stands for one site of GeO₂, with no lattice to hold it. The etchant is met in etchants and developers with acetic acid. Clusters and etchants are crossed systematically, so this needn't be a workable etch, and one step's rate isn't a film's etch rate.", "cluster_smiles": "[OH][Ge]([OH])([OH])[O:2][Ge:1]([OH])([OH])[OH]", "etchant_smiles": "[OH:3]C(C)=O", "numbered_atoms": "1 is the centre, 2 leaves it, and 3 or an atom like it attacks. Protons on N, O, S and halogens are free to move, so the names are of the starting forms.", "total_charge": 0, "method": {"search": "A learned potential (OrbMol-v2), with a correction for the solvent that we fitted to DFT, searched at random for the complexes, intermediates and saddles, with protons passing directly or by way of the other molecules. It kept only paths on which the named etchant breaks the named bond, though a water may bind the centre too, and which leave the cluster's other bonds whole. So an attack by another of the molecules, on another bond or on a capping group may be faster. Most of that search ran on a quicker network that we taught to copy the potential, which then refined the lowest. All structures are closed shells, so no path by way of radicals, or of the solid's own electrons and holes, was searched.", "structures_and_vibrations": "B3LYP-D4 in PySCF, in a C-PCM continuum of water with SMD's radii (but at least 2 Å for metals), then converged the lowest candidates, followed each saddle downhill to both its ends by relaxations in short steps, and gave the vibrations, by differences of its forces. Its basis is def2-SVP on H to F, and def2-TZVP on heavier atoms without the main groups' f functions, with diffuse functions on N, chalcogens and halogens. Every structure, vibration and energy here is from DFT or beyond. ", "energies": "Final energies are single points by PySCF, in the def2-TZVPD basis with density fitting, in SMD's continuum of water at 25 °C, with SMD18's radii for Br and I and at least 2 Å for each metal. Elements past Kr have def2's scalar-relativistic core potentials, and there is no other relativity, no spin–orbit coupling and no counterpoise correction. The second continuum is C-PCM, with 1.2 times the van der Waals radii (1.32 Å for H, and at least 2.4 Å for metals) and no surface tensions. The values in a vacuum are on the same structures. There most ions with two or more negative charges don't bind their last electrons, which only the basis holds in. CCSD(T) is a composite estimate of its basis limit in a vacuum, with ωB97M-V's solvation energy added: Hartree–Fock in quadruple zeta, MP2's correlation extrapolated from triple and quadruple zeta (both by PySCF), and Psi4's DLPNO-CCSD(T) less its local MP2 in triple zeta, with its normal cut-offs, but for a tight one on pairs and looser ones on triples. The bases are jun-cc-pV(n+d)Z for H, B to F and Al to Cl, cc-pwCVnZ for the d block, and aug-cc-pwCVnZ less its highest diffuse shell for the heavier p block, with core potentials from Cu on. The d block's outer cores and the heavier p block's d shells are correlated, and other cores are frozen. On 14 small reactions of ours, the local approximation was 0.014 eV (0.6% of their mean size) from canonical CCSD(T) on average, and at most 0.04 eV (3%), and bound every complex a little too weakly.", "charges_and_bond_orders": "Charges, Wiberg's bond orders (both in intrinsic atomic orbitals) and frontier levels are ωB97M-V's in SMD. Atoms are numbered by their lines in that point's own structure, and angles are in degrees.", "free_energies": "A free energy adds to each method's energy the zero-point and thermal terms of a rigid rotor and harmonic oscillator, with Grimme's free-rotor entropy for soft modes, at 1 mol/L. Each state is the lowest arrangement that was found for it, with no symmetry number or entropy of conformers, so values are for one bond. Changes of conformer and of hydrogen bonds, the moves of protons away from an intermediate's centre or within the reactants' and products' complexes, and a metal's uptake of water are all taken to be fast.", "barriers_and_rates": "The barrier is the largest rise in free energy along the path, from the separate reactants, their complex, or any intermediate that is reached before that rise's top. B3LYP-D4, with estimated thermal terms, judges which minima off the path are so reached. But where such a minimum seemed deep enough to raise the barrier, and its way in lay within about 30 kJ/mol of that top, ωB97M-V at 25 °C settles it for all methods. Every method's barrier is along the path that is lowest by ωB97M-V, which needn't be its own lowest. Rates are Eyring's, with no tunnelling or recrossing. The continuum is that of pure water at 25 °C at every temperature, which is a rough stand-in for a hot or concentrated bath, and its own entropy is counted in the energy. Bringing molecules together costs a gas's entropy here, so a barrier from the separate reactants probably grows too fast with temperature, by roughly 15 kJ/mol in 100 K, and these rates give no reliable activation energy."}, "known_errors": "These calculations missed their check against measurements, in every method. On 31 measured rates of molecules in water, ωB97M-V's barriers are 13 kJ/mol (17%) off on average, which is over a hundredfold in rate. It orders 49 of 53 clearly different pairs of molecules' rates rightly, but its differences are about as far off as the measured ones are large. Against 19 etch rates of Si, Ge and their compounds, each taken as one site's barrier, it's 27 kJ/mol (30%) off, and orders only 16 of 21 clear pairs rightly, so it doesn't predict selectivities. Its 22 activation energies are 30 kJ/mol (51%) too low on average. No molecule tested an oxidation, fluoride's attack on Si, or any bond of Si or Ge but Si–O, and nothing tested HfO₂, ZrO₂, a low-k film or any III–V compound but AlN. In our own tests, three new searches in place of the one, with an earlier and less thorough way of following them up, moved 102 barriers by 4 kJ/mol (6%) on average, 13 of them by over 10, and by at most 26. Converging and vibrating the structures again in a triple-zeta basis on every atom moved 21 smaller cases' barriers by 1.2 kJ/mol (1.4%) on average, and by at most 4. The forces leave out the grid's response. Adding it, on a finer grid, moved 34 structures' free energies by 0.3 kJ/mol on average (0.4% of a typical barrier), and by at most 3.", "separate_reactants": {"about": "The zero of every level is the cluster alone at 1 mol/L, and the etchant together with its waters at 1 mol/L, each in the continuum.", "cluster": {"centre": "Ge6", "centre's_charge": 1.8, "centre's_neighbours": [{"atoms": "Ge6–O5", "group": "O(Ge), which leaves", "length_ang": 1.78, "bond_order": 0.73, "charge": -0.94, "hydrogen_bonds_accepted": 0}, {"atoms": "Ge6–O7", "group": "OH", "length_ang": 1.769, "bond_order": 0.79, "charge": -0.87, "hydrogen_bonds_accepted": 0, "angle_from_the_leaving_atom": 110}, {"atoms": "Ge6–O8", "group": "OH", "length_ang": 1.774, "bond_order": 0.78, "charge": -0.88, "hydrogen_bonds_accepted": 0, "angle_from_the_leaving_atom": 110}, {"atoms": "Ge6–O9", "group": "OH", "length_ang": 1.768, "bond_order": 0.79, "charge": -0.87, "hydrogen_bonds_accepted": 0, "angle_from_the_leaving_atom": 111}], "highest_filled_eV": -11.494, "lowest_empty_eV": 0.254}, "etchant_with_its_waters": {"molecules": "C₂H₄O₂ + 3 H₂O", "highest_filled_eV": -10.681}}, "mechanism": "associative: the centre takes a new group, and the bond breaks afterwards", "lowest_path_found": [{"point": "the reactants' complex", "molecules": "Ge₂H₆O₇ + C₂H₄O₂ + 3 H₂O", "free_energy_at_25_C_kJ_per_mol": {"ωB97M-V": 10.6, "PBE0-D3(BJ)": 5.1, "r²SCAN-D4": 2.0, "LC-ωPBE-D3(BJ)": 12.3, "ωB97M-V in C-PCM": 16.5}, "energy_without_thermal_terms_by_ωB97M-V_kJ_per_mol": -65.4, "centre": "Ge6", "centre's_charge": 1.79, "centre's_neighbours": [{"atoms": "Ge6–O5", "group": "O(Ge), which leaves", "length_ang": 1.77, "bond_order": 0.73, "charge": -0.94, "hydrogen_bonds_accepted": 0}, {"atoms": "Ge6–O7", "group": "OH", "length_ang": 1.776, "bond_order": 0.76, "charge": -0.85, "hydrogen_bonds_accepted": 1, "angle_from_the_leaving_atom": 112}, {"atoms": "Ge6–O8", "group": "OH", "length_ang": 1.77, "bond_order": 0.79, "charge": -0.86, "hydrogen_bonds_accepted": 0, "angle_from_the_leaving_atom": 111}, {"atoms": "Ge6–O9", "group": "OH", "length_ang": 1.767, "bond_order": 0.8, "charge": -0.87, "hydrogen_bonds_accepted": 0, "angle_from_the_leaving_atom": 108}]}, {"point": "saddle 1", "what": "Between the two ends of its descents, Ge6–O13 forms.", "unstable_mode_per_cm": "43i", "that_mode_mostly_changes": ["Ge6–O13"], "free_energy_at_25_C_kJ_per_mol": {"ωB97M-V": 48.4, "PBE0-D3(BJ)": 39.0, "r²SCAN-D4": 31.7, "LC-ωPBE-D3(BJ)": 49.8, "ωB97M-V in C-PCM": 59.1}, "energy_without_thermal_terms_by_ωB97M-V_kJ_per_mol": -33.3, "centre": "Ge6", "centre's_charge": 1.76, "centre's_neighbours": [{"atoms": "Ge6–O5", "group": "O(Ge), which leaves", "length_ang": 1.771, "bond_order": 0.74, "charge": -0.94, "hydrogen_bonds_accepted": 0}, {"atoms": "Ge6–O7", "group": "OH", "length_ang": 1.79, "bond_order": 0.72, "charge": -0.84, "hydrogen_bonds_accepted": 1, "angle_from_the_leaving_atom": 113}, {"atoms": "Ge6–O8", "group": "OH", "length_ang": 1.802, "bond_order": 0.7, "charge": -0.82, "hydrogen_bonds_accepted": 1, "angle_from_the_leaving_atom": 101}, {"atoms": "Ge6–O9", "group": "OH", "length_ang": 1.753, "bond_order": 0.85, "charge": -0.89, "hydrogen_bonds_accepted": 0, "angle_from_the_leaving_atom": 115}, {"atoms": "Ge6–O13", "group": "O(C)", "length_ang": 2.81, "bond_order": 0.08, "charge": -0.67, "hydrogen_bonds_accepted": 2, "angle_from_the_leaving_atom": 81}]}, {"point": "intermediate 1", "what": "an adduct", "molecules": "Ge₂C₂H₉O₉⁻ + H₃O⁺ + 2 H₂O", "free_energy_at_25_C_kJ_per_mol": {"ωB97M-V": 29.3, "PBE0-D3(BJ)": 26.5, "r²SCAN-D4": 14.1, "LC-ωPBE-D3(BJ)": 32.4, "ωB97M-V in C-PCM": 33.6}, "energy_without_thermal_terms_by_ωB97M-V_kJ_per_mol": -54.8, "centre": "Ge6", "centre's_charge": 1.72, "centre's_neighbours": [{"atoms": "Ge6–O5", "group": "O(Ge), which leaves", "length_ang": 1.796, "bond_order": 0.69, "charge": -0.94, "hydrogen_bonds_accepted": 0}, {"atoms": "Ge6–O7", "group": "OH", "length_ang": 1.8, "bond_order": 0.72, "charge": -0.86, "hydrogen_bonds_accepted": 1, "angle_from_the_leaving_atom": 121}, {"atoms": "Ge6–O8", "group": "OH", "length_ang": 1.875, "bond_order": 0.57, "charge": -0.83, "hydrogen_bonds_accepted": 1, "angle_from_the_leaving_atom": 88}, {"atoms": "Ge6–O9", "group": "OH", "length_ang": 1.791, "bond_order": 0.76, "charge": -0.87, "hydrogen_bonds_accepted": 0, "angle_from_the_leaving_atom": 118}, {"atoms": "Ge6–O13", "group": "O(C)", "length_ang": 2.06, "bond_order": 0.39, "charge": -0.64, "hydrogen_bonds_accepted": 0, "angle_from_the_leaving_atom": 86}]}, {"point": "saddle 2", "what": "Between the two ends of its descents, H27 moves from O14 to O5.", "unstable_mode_per_cm": "492i", "that_mode_mostly_changes": ["O5–H27", "O14–H27"], "free_energy_at_25_C_kJ_per_mol": {"ωB97M-V": 35.3, "PBE0-D3(BJ)": 30.3, "r²SCAN-D4": 18.3, "LC-ωPBE-D3(BJ)": 35.8, "ωB97M-V in C-PCM": 34.1}, "energy_without_thermal_terms_by_ωB97M-V_kJ_per_mol": -32.5, "centre": "Ge6", "centre's_charge": 1.73, "centre's_neighbours": [{"atoms": "Ge6–O5", "group": "O(Ge), which leaves", "length_ang": 1.92, "bond_order": 0.49, "charge": -0.86, "hydrogen_bonds_accepted": 1}, {"atoms": "Ge6–O7", "group": "OH", "length_ang": 1.789, "bond_order": 0.75, "charge": -0.87, "hydrogen_bonds_accepted": 0, "angle_from_the_leaving_atom": 89}, {"atoms": "Ge6–O8", "group": "OH", "length_ang": 1.798, "bond_order": 0.72, "charge": -0.85, "hydrogen_bonds_accepted": 1, "angle_from_the_leaving_atom": 89}, {"atoms": "Ge6–O9", "group": "OH", "length_ang": 1.8, "bond_order": 0.71, "charge": -0.82, "hydrogen_bonds_accepted": 2, "angle_from_the_leaving_atom": 91}, {"atoms": "Ge6–O13", "group": "O(C)", "length_ang": 1.99, "bond_order": 0.45, "charge": -0.64, "hydrogen_bonds_accepted": 0, "angle_from_the_leaving_atom": 176}], "other_changing_bonds": [{"atoms": "O5–H27", "length_ang": 1.228, "bond_order": 0.39}, {"atoms": "O14–H27", "length_ang": 1.186, "bond_order": 0.44}]}, {"point": "intermediate 2", "what": "an adduct", "molecules": "Ge₂C₂H₁₀O₉ + 3 H₂O", "free_energy_at_25_C_kJ_per_mol": {"ωB97M-V": 30.9, "PBE0-D3(BJ)": 32.1, "r²SCAN-D4": 21.5, "LC-ωPBE-D3(BJ)": 36.6, "ωB97M-V in C-PCM": 28.9}, "energy_without_thermal_terms_by_ωB97M-V_kJ_per_mol": -46.7, "centre": "Ge6", "centre's_charge": 1.73, "centre's_neighbours": [{"atoms": "Ge6–O5", "group": "OH(Ge), which leaves", "length_ang": 2.02, "bond_order": 0.39, "charge": -0.8, "hydrogen_bonds_accepted": 0}, {"atoms": "Ge6–O7", "group": "OH", "length_ang": 1.786, "bond_order": 0.75, "charge": -0.85, "hydrogen_bonds_accepted": 1, "angle_from_the_leaving_atom": 88}, {"atoms": "Ge6–O8", "group": "OH", "length_ang": 1.796, "bond_order": 0.72, "charge": -0.85, "hydrogen_bonds_accepted": 1, "angle_from_the_leaving_atom": 84}, {"atoms": "Ge6–O9", "group": "OH", "length_ang": 1.784, "bond_order": 0.76, "charge": -0.87, "hydrogen_bonds_accepted": 0, "angle_from_the_leaving_atom": 90}, {"atoms": "Ge6–O13", "group": "O(C)", "length_ang": 1.929, "bond_order": 0.5, "charge": -0.64, "hydrogen_bonds_accepted": 0, "angle_from_the_leaving_atom": 175}]}, {"point": "saddle 3", "what": "Between the two ends of its descents, Ge6–O5 breaks.", "unstable_mode_per_cm": "59i", "that_mode_mostly_changes": ["O5–Ge6"], "free_energy_at_25_C_kJ_per_mol": {"ωB97M-V": 41.6, "PBE0-D3(BJ)": 42.9, "r²SCAN-D4": 35.0, "LC-ωPBE-D3(BJ)": 50.4, "ωB97M-V in C-PCM": 38.7}, "energy_without_thermal_terms_by_ωB97M-V_kJ_per_mol": -37.9, "centre": "Ge6", "centre's_charge": 1.75, "centre's_neighbours": [{"atoms": "Ge6–O5", "group": "OH(Ge), which leaves", "length_ang": 2.47, "bond_order": 0.17, "charge": -0.83, "hydrogen_bonds_accepted": 0}, {"atoms": "Ge6–O7", "group": "OH", "length_ang": 1.769, "bond_order": 0.79, "charge": -0.84, "hydrogen_bonds_accepted": 1, "angle_from_the_leaving_atom": 85}, {"atoms": "Ge6–O8", "group": "OH", "length_ang": 1.779, "bond_order": 0.76, "charge": -0.84, "hydrogen_bonds_accepted": 1, "angle_from_the_leaving_atom": 81}, {"atoms": "Ge6–O9", "group": "OH", "length_ang": 1.77, "bond_order": 0.8, "charge": -0.85, "hydrogen_bonds_accepted": 0, "angle_from_the_leaving_atom": 80}, {"atoms": "Ge6–O13", "group": "O(C)", "length_ang": 1.862, "bond_order": 0.58, "charge": -0.64, "hydrogen_bonds_accepted": 0, "angle_from_the_leaving_atom": 176}]}, {"point": "the products' complex", "molecules": "GeC₂H₆O₅ + GeH₄O₄ + 3 H₂O", "free_energy_at_25_C_kJ_per_mol": {"ωB97M-V": 26.4, "PBE0-D3(BJ)": 24.4, "r²SCAN-D4": 19.6, "LC-ωPBE-D3(BJ)": 31.9, "ωB97M-V in C-PCM": 32.2}, "energy_without_thermal_terms_by_ωB97M-V_kJ_per_mol": -49.3, "centre": "Ge6", "centre's_charge": 1.77, "centre's_neighbours": [{"atoms": "Ge6–O5", "group": "OH(Ge), which leaves", "length_ang": 3.536, "bond_order": 0, "charge": -0.86, "hydrogen_bonds_accepted": 1}, {"atoms": "Ge6–O7", "group": "OH", "length_ang": 1.768, "bond_order": 0.79, "charge": -0.85, "hydrogen_bonds_accepted": 1}, {"atoms": "Ge6–O8", "group": "OH", "length_ang": 1.77, "bond_order": 0.78, "charge": -0.84, "hydrogen_bonds_accepted": 1}, {"atoms": "Ge6–O9", "group": "OH", "length_ang": 1.756, "bond_order": 0.83, "charge": -0.87, "hydrogen_bonds_accepted": 0}, {"atoms": "Ge6–O13", "group": "O(C)", "length_ang": 1.824, "bond_order": 0.63, "charge": -0.64, "hydrogen_bonds_accepted": 0}]}], "barrier": {"at_25_C_kJ_per_mol": {"ωB97M-V": 48.4, "PBE0-D3(BJ)": 42.9, "r²SCAN-D4": 35.0, "LC-ωPBE-D3(BJ)": 50.4, "ωB97M-V in C-PCM": 59.1}, "range_over_the_methods_kJ_per_mol": 24.1, "that_range_as_percent_of_ωB97M-V's_barrier": 50, "by_ωB97M-V_it_runs": "from the separate reactants to saddle 1", "its_parts_by_ωB97M-V_kJ_per_mol": {"energy_in_a_vacuum": -21.5, "the_continuum": -11.8, "zero_point_energy": 15.1, "thermal_enthalpy": -8.5, "minus_T_times_entropy": 75.2}, "the_same_rise_by_the_structures'_B3LYP-D4_kJ_per_mol": 23.7}, "rates": [{"celsius": 25, "barrier_by_ωB97M-V_kJ_per_mol": 48.4, "log10_of_the_rate_per_second_with_1_mol_per_L_of_etchant": {"ωB97M-V": 4.3, "PBE0-D3(BJ)": 5.3, "r²SCAN-D4": 6.7, "LC-ωPBE-D3(BJ)": 4.0, "ωB97M-V in C-PCM": 2.4}, "log10_of_the_dilute_rate_constant_from_the_separate_reactants_by_ωB97M-V_L_per_mol_s": 4.3}, {"celsius": 80, "barrier_by_ωB97M-V_kJ_per_mol": 62.3, "log10_of_the_rate_per_second_with_1_mol_per_L_of_etchant": {"ωB97M-V": 3.7, "PBE0-D3(BJ)": 4.6, "r²SCAN-D4": 5.8, "LC-ωPBE-D3(BJ)": 3.4, "ωB97M-V in C-PCM": 2.1}}], "net_reaction": {"about": "That bond's reaction with the neutral reagent, between separate molecules in the continuum with no explicit water, each at 1 mol/L but for water, which is pure. Against eight measured equilibria, ωB97M-V's net reactions are 28 kJ/mol (109%) too favourable for the four in which HF replaces a borate's OH, and 6 (47%) off on average for the rest.", "smiles": "CC(=O)O + [OH][Ge]([OH])([OH])[O][Ge]([OH])([OH])[OH] >> CC(=O)[O][Ge]([OH])([OH])[OH] + [OH][Ge]([OH])([OH])[OH]", "free_energy_at_25_C_kJ_per_mol": {"ωB97M-V": 4.3, "PBE0-D3(BJ)": 6.3, "r²SCAN-D4": 4.2, "LC-ωPBE-D3(BJ)": 6.2, "CCSD(T)": 6.4, "ωB97M-V in C-PCM": 6.2}, "energy_without_thermal_terms_by_ωB97M-V_kJ_per_mol": 11.2}, "starts_in_the_search": 9651, "series": ["Ge–OGe(OH)₃, with OH or F on the centre, in which what changes is the number of F groups on the centre", "Ge(OH)₃ bound to a bridge or a halogen, in which what changes is the group that leaves", "M(OH)₃–OM(OH)₃, in which what changes is the element M", "Ge(OH)₃–OGe(OH)₃ with each etchant"], "structures_ang": {"the separate cluster": ["O -1.713 0.677 0.645", "Ge -0.489 -0.357 1.429", "O 0.066 0.239 2.997", "O -1.063 -1.975 1.843", "O 0.837 -0.387 0.258", "Ge 0.955 0.186 -1.424", "O 2.352 1.255 -1.607", "O -0.570 0.955 -1.904", "O 1.410 -1.136 -2.508", "H -2.595 0.633 1.051", "H 0.411 1.146 2.950", "H -1.401 -2.460 1.071", "H 2.268 2.072 -1.087", "H -1.192 0.974 -1.143", "H 0.725 -1.821 -2.571"], "the reactants' complex": ["O 1.825 2.382 -0.389", "Ge 1.877 0.677 -0.864", "O 0.892 0.469 -2.317", "O 3.546 0.258 -1.294", "O 1.327 -0.272 0.524", "Ge 0.551 -1.825 0.869", "O -0.455 -2.386 -0.483", "O 1.751 -3.073 1.237", "O -0.349 -1.650 2.379", "O -1.800 0.634 1.606", "C -1.108 1.657 1.580", "C -0.361 2.158 2.777", "O -0.936 2.375 0.492", "O 0.630 -2.099 -2.973", "O -1.662 1.369 -1.753", "O -2.675 -0.861 -0.504", "H 0.943 2.612 -0.033", "H 0.842 -0.484 -2.619", "H 4.136 0.235 -0.522", "H -1.314 -1.882 -0.534", "H -1.319 1.945 -0.368", "H -0.947 -0.873 2.325", "H -2.496 -0.319 0.303", "H -0.343 3.256 2.798", "H -0.795 1.753 3.699", "H 0.680 1.805 2.688", "H 2.314 -3.292 0.476", "H 1.472 -2.576 -3.036", "H -0.780 1.046 -2.059", "H -2.159 0.551 -1.532", "H -3.554 -1.252 -0.387", "H 0.261 -2.335 -2.087"], "saddle 1": ["O 2.630 0.415 2.211", "Ge 1.199 0.686 1.203", "O 1.752 2.030 0.181", "O -0.229 1.112 2.144", "O 0.910 -0.777 0.233", "Ge -0.367 -1.277 -0.886", "O -1.532 0.034 -1.245", "O 0.573 -1.442 -2.414", "O -1.028 -2.870 -0.573", "O -2.517 -2.815 1.589", "C -2.438 -1.636 2.034", "C -2.888 -1.336 3.448", "O -1.967 -0.674 1.345", "O 1.630 0.800 -3.172", "O -0.079 2.248 -1.875", "O 3.624 1.165 -1.635", "H 2.468 -0.218 2.929", "H 1.080 2.255 -0.508", "H -0.975 0.470 1.941", "H -2.100 0.110 -0.452", "H 0.092 -1.914 -3.115", "H -1.634 -2.878 0.238", "H 3.105 1.552 -0.888", "H -3.543 -0.453 3.454", "H -1.999 -1.088 4.051", "H -3.403 -2.192 3.902", "H 0.955 1.451 -2.772", "H 1.260 -0.120 -2.941", "H -0.755 1.559 -1.650", "H -0.554 3.011 -2.240", "H 2.494 0.930 -2.615", "H 4.235 1.862 -1.923"], "intermediate 1": ["O 0.119 2.016 0.887", "Ge 1.080 0.606 1.344", "O 0.701 0.106 3.003", "O 2.793 1.122 1.357", "O 0.979 -0.697 0.163", "Ge -0.473 -1.384 -0.640", "O -1.618 -0.317 -1.529", "O 0.586 -1.695 -2.155", "O -0.839 -3.121 -0.398", "O -3.313 0.022 0.459", "C -2.592 -0.450 1.359", "C -3.004 -0.377 2.808", "O -1.444 -1.010 1.138", "O 1.754 0.457 -2.752", "O -0.197 1.941 -1.857", "O 3.790 0.862 -1.229", "H 0.009 2.085 -0.094", "H -0.095 -0.453 3.000", "H 3.342 0.581 1.949", "H -2.378 -0.102 -0.922", "H 0.074 -2.050 -2.898", "H -1.407 -3.240 0.380", "H 3.493 0.950 -0.292", "H -4.042 -0.038 2.907", "H -2.338 0.335 3.323", "H -2.872 -1.357 3.288", "H 1.060 1.138 -2.470", "H 1.311 -0.472 -2.541", "H -0.855 1.194 -1.836", "H -0.593 2.655 -2.380", "H 2.567 0.583 -2.139", "H 4.403 0.110 -1.234"], "saddle 2": ["O -1.485 1.080 3.489", "Ge -2.272 0.850 1.920", "O -2.517 2.370 1.062", "O -3.807 0.070 2.342", "O -1.316 -0.285 0.915", "Ge 0.568 -0.240 0.546", "O 0.646 -1.992 0.901", "O 0.753 0.991 1.842", "O 0.253 0.290 -1.146", "O 2.787 0.519 -1.789", "C 3.267 0.118 -0.714", "C 4.753 -0.007 -0.509", "O 2.545 -0.225 0.311", "O -2.555 -1.909 -0.369", "O -1.316 -1.426 -2.585", "O -1.639 2.235 -1.467", "H -0.524 1.148 3.310", "H -2.214 2.321 0.110", "H -4.469 0.143 1.635", "H 1.549 -2.319 0.756", "H 1.674 1.286 1.924", "H 1.134 0.454 -1.585", "H -2.379 -2.804 -0.033", "H 4.998 -1.049 -0.251", "H 5.056 0.621 0.344", "H 5.302 0.295 -1.409", "H -1.957 -1.127 0.293", "H -0.670 -0.815 -2.150", "H -2.119 -1.843 -1.287", "H -0.784 -2.155 -2.940", "H -2.313 1.876 -2.063", "H -0.949 1.529 -1.403"], "intermediate 2": ["O -3.645 0.950 1.032", "Ge -1.974 1.473 1.066", "O -1.135 0.792 2.477", "O -2.036 3.236 1.038", "O -1.125 0.872 -0.422", "Ge 0.865 0.595 -0.629", "O 0.559 -1.160 -0.495", "O 0.969 1.614 0.845", "O 0.808 1.376 -2.232", "O 3.157 -1.717 -0.652", "C 3.572 -0.553 -0.740", "C 5.038 -0.226 -0.821", "O 2.787 0.492 -0.770", "O -2.597 -0.651 -1.839", "O -3.496 -1.715 0.481", "O -1.059 -1.981 1.602", "H -3.715 -0.030 0.886", "H -0.179 0.971 2.354", "H -1.153 3.640 1.089", "H 1.440 -1.614 -0.545", "H 1.889 1.778 1.107", "H -0.086 1.698 -2.429", "H -3.008 -1.189 -1.117", "H 5.313 0.413 0.032", "H 5.233 0.350 -1.739", "H 5.644 -1.140 -0.815", "H -1.705 0.261 -1.025", "H -4.125 -2.417 0.706", "H -2.634 -1.937 0.930", "H -2.058 -1.272 -2.353", "H -1.074 -1.160 2.132", "H -0.468 -1.748 0.847"], "saddle 3": ["O -3.666 0.737 1.111", "Ge -2.064 1.468 1.087", "O -1.034 0.787 2.361", "O -2.197 3.205 1.408", "O -1.243 1.218 -0.492", "Ge 1.096 0.459 -0.723", "O 0.382 -1.155 -0.846", "O 1.197 1.182 0.899", "O 0.978 1.537 -2.123", "O 3.821 0.627 0.894", "C 3.900 0.102 -0.218", "C 5.184 -0.424 -0.791", "O 2.863 -0.051 -1.020", "O -2.171 -0.930 -1.793", "O -3.316 -1.882 0.461", "O -0.861 -1.986 1.598", "H -3.632 -0.234 0.901", "H -0.096 0.907 2.067", "H -2.707 3.675 0.728", "H -0.501 -1.156 -1.293", "H 2.143 1.106 1.183", "H 0.108 1.971 -2.137", "H -2.738 -1.393 -1.130", "H 6.009 -0.288 -0.082", "H 5.402 0.104 -1.732", "H 5.063 -1.491 -1.033", "H -1.740 0.570 -1.059", "H -3.917 -2.610 0.677", "H -2.457 -2.062 0.930", "H -2.553 -1.088 -2.669", "H -0.924 -1.114 2.041", "H -0.330 -1.790 0.796"], "the products' complex": ["O -1.259 3.164 -0.322", "Ge -2.590 2.050 -0.680", "O -2.290 1.026 -2.096", "O -4.043 3.017 -0.998", "O -3.001 1.022 0.712", "Ge -0.231 -1.135 0.284", "O 0.500 0.052 1.371", "O -0.215 -0.668 -1.424", "O -1.885 -1.516 0.737", "O 2.587 -2.026 -0.153", "C 1.882 -2.923 0.291", "C 2.361 -4.307 0.603", "O 0.583 -2.746 0.547", "O 1.298 2.124 -0.128", "O -1.442 1.400 2.862", "O 2.302 0.240 -1.844", "H 2.785 0.236 -2.685", "H -1.539 0.406 -1.930", "H -3.953 3.586 -1.780", "H -1.133 2.311 2.989", "H -0.366 2.742 -0.307", "H -2.422 -0.683 0.708", "H 0.662 -0.308 -1.718", "H 1.789 -5.030 0.000", "H 3.432 -4.400 0.391", "H 2.159 -4.532 1.662", "H 1.756 1.612 -0.835", "H 1.949 2.753 0.218", "H 2.646 -0.512 -1.320", "H 0.857 0.842 0.874", "H -2.491 1.273 1.534", "H -0.687 0.931 2.437"]}, "run_times": ["search by a learned potential (OrbMol-v2) plus a model of solvation (32 atoms): 914 s on 32 vCPUs (Intel Xeon).", "convergence of saddles, with the descents to their ends, by B3LYP-D4 in C-PCM water, in PySCF, 3 runs (32 atoms): 1,146 to 1,763 s each on 16 vCPUs (AMD EPYC, Intel Xeon).", "relaxation of the lowest candidates by B3LYP-D4 in C-PCM water, in PySCF, 4 runs (32 atoms): 633 to 859 s each on 16 vCPUs (AMD EPYC).", "vibrations by B3LYP-D4 in C-PCM water, in PySCF, 7 runs (32 atoms): 1,099 to 1,723 s each on 32 vCPUs (AMD EPYC, Intel Xeon).", "search by a learned potential (OrbMol-v2) plus a model of solvation, 3 runs (14 to 17 atoms): 108 to 685 s each on 16 vCPUs (AMD EPYC, Intel Xeon).", "relaxation of the lowest candidates by B3LYP-D4 in C-PCM water, in PySCF (15 atoms): 366 s on 8 vCPUs (Intel Xeon).", "vibrations by B3LYP-D4 in C-PCM water, in PySCF, 3 runs (14 to 17 atoms): 131 to 256 s each on 16 vCPUs (AMD EPYC, Intel Xeon).", "relaxation of the lowest candidates by B3LYP-D4 in C-PCM water, in PySCF, 4 runs (8 to 17 atoms): 30 to 272 s each on 4 vCPUs (AMD EPYC, Intel Xeon).", "search by a learned potential (OrbMol-v2) plus a model of solvation, 2 runs (8 to 9 atoms): 22 to 198 s each on 4 vCPUs (AMD EPYC, Intel Xeon).", "vibrations by B3LYP-D4 in C-PCM water, in PySCF, 2 runs (8 to 9 atoms): 50 to 126 s each on 4 vCPUs (AMD EPYC).", "def2-TZVPD single points in PySCF, in four functionals in SMD water, and in ωB97M-V also in C-PCM and a vacuum, 7 runs (32 atoms): 1,240 to 1,626 s each on 8 vCPUs (AMD EPYC, Intel Xeon).", "def2-TZVPD single points in PySCF, in four functionals in SMD water, and in ωB97M-V also in C-PCM and a vacuum, 5 runs (8 to 17 atoms): 44 to 336 s each on 4 vCPUs (AMD EPYC)."]}